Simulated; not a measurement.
{"formula": "Ce2GeBr2", "space_group": "R-3m", "property": "magnetic ground state among collinear orders", "method": {"name": "r²SCAN+rVV10", "program": "dft", "known_error": "On compounds of Ce, Yb and the actinides in our tests, it told rightly whether a magnet has a net moment or is an antiferromagnet in 29 of 41, and gave moments to 30 of 43 that have no magnetic order. Its competing phases and elements may have used any of our builds. Put on one zero, their energies agreed within 0.13 meV per atom in nine of ten, but about one magnetic run in fifty ended in another state."}, "notes": ["The moments are spins alone, and a site's is that within a sphere whose radius is about 0.4 of its atom's shortest bond.", "r²SCAN leaves the 4f electron of trivalent Ce at the Fermi level, which can make an insulator a metal. A partly filled 4f shell has several states in r²SCAN, and a calculation can end in one that is up to 0.1 eV per atom above the lowest.", "Beside the open 4f shell of trivalent Ce, Eu or Yb, the gap in r²SCAN+rVV10 usually opens at the 4f levels, and was 4 to 8 times too narrow in our tests on five oxides.", "The moment on Ce is the spin alone, without the orbital moment, which opposes the spin and is usually larger."], "caution": "Some of these results are doubtful; see the notes after them.", "values": {"magnetic_order": "antiferromagnetic", "kind_of_order_is_decided_in_this_method": true, "net_moment_μB_per_formula_unit": 0.0, "site_moments_μB": {"Ce": [1.03, -1.03]}, "list_of_orders": [{"order": "spins opposed in all of the Ce–Ce pairs at 4.20 Å and none at 6.53 Å", "energy_meV_per_magnetic_atom": -2.2}, {"order": "the ground state's order (spins opposed in all of the Ce–Ce pairs at 4.20 Å and all at 6.53 Å)", "energy_meV_per_magnetic_atom": -2.1}, {"order": "spins opposed in half of the Ce–Ce pairs at 4.20 Å and half at 6.53 Å", "energy_meV_per_magnetic_atom": -1.1}, {"order": "spins opposed in 2/3 of the Ce–Ce pairs at 4.20 Å and none at 6.53 Å", "energy_meV_per_magnetic_atom": -0.9}, {"order": "parallel spins", "energy_meV_per_magnetic_atom": 0}]}, "structure": {"cell": {"a": 4.341, "c": 29.713}, "sites": [["Ce", "6c", 0, 0, 0.3901], ["Ge", "3a", 0, 0, 0], ["Br", "6c", 0, 0, 0.2174]], "relaxed_in": "r²SCAN+rVV10", "starting_structure": "a calculated one from the Open Quantum Materials Database"}, "ground_state": {"method": "r²SCAN+rVV10", "program": "dft", "energy_above_hull_meV_per_atom": null}, "notes_on_the_results": {"notes": ["By their coarse meshes of k-points, the list's energies can be several meV off.", "Spins are opposed in all of the Ce–Ce pairs at 4.20 Å and in none at 4.34 Å. The spins form alternating (001) layers, 3.4 to 6.5 Å apart.", "This is the lowest state found from ten collinear starts. The list's distances and energies, per Ce, are from rougher runs with fewer k-points, on the structure relaxed from parallel spins. The differences below zero are too small for those runs to tell, and the lowest had no final run. The list leaves out further states, from −0.7 up.", "The f electrons can settle in several states here, and a plain start needn't reach the lowest. So after a first relaxation and search of the magnetic orders, the DFT code searched for it, on coarse settings and with no symmetry imposed. The r²SCAN+rVV10 structure and order were then found again, starting from that search's orbitals. A lower state may still exist, as in a larger cell. The starts and orders that this record tells of are the second search's. Each search of the orbitals was also tried with a negligible U, of 10⁻⁶ eV, which can change where it ends. The crystal isn't compared with competing phases, since their orbitals weren't searched in that way."]}}